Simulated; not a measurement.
{"formula": "NbIrCuAl", "space_group": "F-43m", "property": "Mössbauer parameters", "of": {"nucleus": "193Ir"}, "method": {"name": "r²SCAN", "program": "dft", "known_error": "In our tests its isomer shifts missed 7 measured ones by 0.12 mm/s on average, of a range of 2.5, but none was in an alloy."}, "notes": ["The parameters are for atoms at rest. They are calculated with harder PAW data than usual. Velocities are for the γ ray of 73 keV.", "The isomer shift is against Ir metal, from the density at the nucleus by a straight line that is fitted to the measured shifts of 7 sites. So few sites make the known error itself unsure, and five of them are complex ions, which we calculated in salts of our own choice.", "The values leave out spin–orbit coupling.", "The remaining notes are on the crystal's structure and ground state.", "In an intermetallic compound, boride, carbide or silicide of a transition metal, the gap in r²SCAN can be too wide as well as too narrow."], "values": {"sites": {"Ir": {"isomer_shift_mm_per_s": 1.33, "quadrupole_splitting_mm_per_s": 0}}}, "structure": {"cell": {"a": 6.161}, "sites": [["Nb", "4a", 0, 0, 0], ["Ir", "4c", 0.25, 0.25, 0.25], ["Cu", "4d", 0.75, 0.75, 0.75], ["Al", "4b", 0.5, 0.5, 0.5]], "relaxed_in": "r²SCAN", "starting_structure": "a calculated one from the Open Quantum Materials Database"}, "ground_state": {"method": "r²SCAN", "program": "dft", "energy_above_hull_meV_per_atom": 38, "magnetic_order": "none"}, "notes_on_the_results": {"notes": ["By Löwdin's projections, Ir's d orbitals hold 8.00 electrons. These counts move charge from anions to cations, so they compare only between sites with like neighbours, and to about 0.03 electron."]}, "run_times": {"this_property": ["r²SCAN single point with electric field gradients (4 atoms, 15×15×15 k-mesh, 800 eV cutoff): 20 s on 4 vCPUs (AMD EPYC).", "r²SCAN single point (4 atoms, 15×15×15 k-mesh): 13 s on 4 vCPUs (AMD EPYC).", "Together these used 2.2 vCPU-minutes."]}}